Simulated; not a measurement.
{"property": "migration barrier of a dopant or an impurity", "host": "Pt", "host_structure": "fcc", "guest": "F", "defect": "interstitial F", "definition": "The highest point of the lowest path that was found on which the guest can travel without end in at least one direction, counted from the defect's lowest form (a form is a relaxed local minimum). As for diffusion in equilibrium, the path needn't pass through that form, though a guest that starts there has to get out of it first. The guest may take a host atom's site while that atom stays beside it (within 3.3 Å for the lowest form, unless the path has a lower one, and about 4.7 Å on the way). It leaves out the energy to form the defect, and any trapping at others.", "method": "Plane-wave PAW DFT in our DFT code, on the host's r²SCAN lattice, with the supercell fixed and all atoms free. Forms were relaxed from many starts and joined by climbing-image elastic bands, in r²SCAN at 420 eV, in 108 sites with 2×2×2 k-points. In all it took 8 relaxations and 6 bands in r²SCAN. r²SCAN's barrier is from single points on the deciding structures, at 520 eV with 4×4×4 k-points. It has no spin polarisation. There is no zero-point, thermal, spin–orbit or added dispersion term.", "known_errors": "r²SCAN missed 13 measured barriers of H, C, N and O in elemental metals by 0.18 eV on average (at worst 0.60 too high). No compound was checked. The search can miss a lower form or path. A second one, with other random starts and twice the effort, moved 3 of 97 barriers by over 0.1 eV. VASP, on the same structures, came within 0.02 eV of 18 r²SCAN barriers of closed-shell defects in hosts with a gap, on average, and 0.11 at worst.", "migration_barrier_eV": {"r2SCAN": 0.71}, "r2SCAN_barrier_is_for_travel": "in all three dimensions", "directions": {"about": "These are r²SCAN's as relaxed, and those by extent count from form A. Directions and planes are in the conventional cell, and stand for their equivalents, which together may span more dimensions than one path does. All but the lowest had a lighter search, and so are upper bounds.", "r2SCAN_barriers_by_extent_of_travel_eV": {"in all three dimensions": 0.66}}, "path": {"about": "Structures and energies here are r²SCAN's as relaxed, before the final single points, and energies count from form A. A letter stands for all of a form's copies by symmetry, and a hop may be taken either way. Up to five of the lowest forms are listed, with those on the path. Other atoms than those named may lie well off their sites.", "forms": {"A": {"r2SCAN_energy_eV": 0.0, "is": "F between the sites. Nearest to the guest are 4 Pt at 2.09 Å."}}, "hops": [{"hop": 1, "between": ["A", "A"], "largest_moves": "F by 2.0 Å", "r2SCAN_energies_along_it_eV": [0.0, 0.14, 0.49, 0.66, 0.48, 0.16, 0.0], "is_the_highest": true}], "a_sequence_of_hops_that_repeats": [1], "at_the_highest_saddle": "Nearest to the guest are 2 Pt at 2.00 Å and 2 Pt at 2.40 Å."}, "r2SCAN_as_relaxed_by_sites_in_the_supercell_eV": {"108": 0.66}, "structures": {"about": "The cells are the host's r²SCAN ones. The atoms are those within 4.5 Å of the guest, in Å from it, as r²SCAN relaxed them. The saddle needn't lie beside the lowest form.", "space_group": "Fm-3m (225)", "conventional_cell_ang": [[3.94, 0.0, 0.0], [0.0, 3.94, 0.0], [0.0, 0.0, 3.94]], "supercell_ang": [[0.0, 0.0, 11.82], [11.82, 0.0, 0.0], [0.0, 11.82, 0.0]], "lowest_form": ["F 0.00 0.00 0.00", "Pt -1.20 -1.20 -1.21", "Pt 1.21 -1.20 1.20", "Pt -1.20 1.21 1.20", "Pt 1.21 1.21 -1.21", "Pt -0.97 -0.97 2.94", "Pt -2.94 -0.97 0.97", "Pt -0.97 -2.94 0.96", "Pt 0.97 -2.94 -0.97", "Pt -2.94 0.97 -0.97", "Pt 0.97 0.97 2.94", "Pt 0.97 2.94 0.97", "Pt -0.97 2.94 -0.97", "Pt 2.95 -0.97 -0.97", "Pt 2.95 0.97 0.97", "Pt 0.97 -0.97 -2.95", "Pt -0.97 0.97 -2.95", "Pt -3.04 -3.04 -1.03", "Pt 1.03 -3.04 3.04", "Pt -3.04 1.03 3.04", "Pt 3.05 -3.04 1.02", "Pt -1.02 -3.04 -3.05", "Pt 3.05 -1.02 3.04", "Pt -3.04 3.05 1.02", "Pt -3.04 -1.02 -3.05", "Pt -1.02 3.05 3.04", "Pt 3.05 3.05 -1.03", "Pt 1.03 3.05 -3.05", "Pt 3.05 1.03 -3.05"], "highest_saddle": ["F 0.00 0.00 0.00", "Pt 1.06 -1.69 0.00", "Pt -1.69 1.06 0.00", "Pt 0.79 0.79 -2.12", "Pt 0.79 0.79 2.12", "Pt -1.25 -1.25 -2.05", "Pt -1.25 -1.25 2.05", "Pt 2.71 0.72 0.00", "Pt 0.72 2.71 0.00", "Pt -1.22 -3.18 0.00", "Pt -3.18 -1.22 0.00", "Pt 2.71 -1.23 2.01", "Pt 2.71 -1.23 -2.01", "Pt -1.23 2.71 2.01", "Pt -1.23 2.71 -2.01", "Pt 0.71 -3.28 2.06", "Pt 0.71 -3.28 -2.06", "Pt -3.28 0.71 2.06", "Pt -3.28 0.71 -2.06", "Pt 0.73 -1.25 3.96", "Pt 0.73 -1.25 -3.96", "Pt -1.25 0.73 3.96", "Pt -1.25 0.73 -3.96", "Pt 2.71 2.71 -1.97", "Pt 2.71 2.71 1.97", "Pt 2.82 -3.40 0.00", "Pt -3.40 2.82 0.00"]}, "warnings_in_any_run_including_those_set_aside": {"cutoff_below_recommended": "The cutoff of 420 eV is below the recommended 500 eV."}, "run_times": ["a stretch of the search, which is many r²SCAN relaxations and elastic bands, in our DFT code, 2 runs (109 atoms): 810 to 6,469 s each on 16 vCPUs (AMD EPYC).", "r²SCAN single point, at the higher cutoff and on the finer mesh, in our DFT code, 2 runs (109 atoms): 714 to 768 s each on 16 vCPUs (AMD EPYC)."]}